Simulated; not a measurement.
{"formula": "LuCrO2", "space_group": "P2/c", "property": "magnetocrystalline anisotropy and orbital moments", "method": {"name": "r²SCAN with spin–orbit coupling, in the projected form, by second variation", "program": "dft", "known_error": "Our tests hardly cover such a crystal, and so don't give its error. r²SCAN has no unique form for spins that can tilt. On 60 random magnets with small cells, in the DFT code but with older PAW data and coarser k-meshes, the spin–orbit part in its multicollinear form, which we trust less, differed from the projected form's by a median of 21%, and had the other sign for 6. In the projected form, second variation came within 10% of self-consistent runs for 56 of the 58 of those that had both."}, "notes": ["These values belong to the calculated collinear order, which may well not be the real one, and another order would have others.", "Spin–orbit coupling is added to the collinear state by second variation. In r²SCAN the spin moments within atomic spheres are Cr ±3.05 μB. This calculation leaves out the U, so its moments and gap differ from the ground state's. Without spin–orbit coupling, and on a rough k-mesh, the gap is about 0.6 eV.", "The remaining notes are on the crystal's structure and ground state.", "A non-collinear magnetic order, of which none was calculated, may be lower.", "In our tests on oxides, the gap in r²SCAN with a U missed measured ones by 0.5 eV on average, and was about as often too wide as too narrow.", "r²SCAN+U can choose the wrong magnetic order, or give one to a crystal that really has none."], "caution": "Some of these results are doubtful; see the notes after them.", "structure": {"cell": {"a": 6.365, "b": 3.387, "c": 5.868, "beta": 107.86}, "sites": [["Lu", "2e", 0, 0.2493, 0.25], ["Cr", "2f", 0.5, 0.719, 0.25], ["O", "4g", 0.1755, 0.2514, 0.6417]], "relaxed_in": "r²SCAN+U (U = 1 eV on Cr)", "starting_structure": "a calculated one from the Alexandria database"}, "values": {"anisotropy_constant_MJ_per_m3": 0.13, "anisotropy_energy_meV_per_magnetic_atom": 0.049, "easy_axis": "c", "hard_axis": "[301]", "direction_is_clear_of_the_known_error": false, "orbital_moments_μB": {"spins along c": {"Cr": -0.017}, "spins along b": {"Cr": -0.016}}}, "ground_state": {"method": "r²SCAN+U", "program": "dft", "energy_above_hull_meV_per_atom": 236, "magnetic_order": "antiferromagnetic"}, "notes_on_the_results": {"notes": ["In the calculated order, spins are opposed in all of the Cr–Cr pairs at 3.29 Å and in all at 3.39 Å. The real crystal's pattern can be another.", "These values may be far off, even in sign, since it is an insulator whose Cr has 4 of one spin's d orbitals, and none of the other's, over 80% full.", "The easiest direction comes out as c. Spins along b cost 0.049 meV per magnetic atom more, and along [301], the hardest, 0.057. The barrier between the first two is K = 0.131 MJ/m³, to within about 0.004 from the k-points and their smearing. K is less than semilocal functionals usually miss by in an insulator, so which direction is easier isn't settled.", "In meV per magnetic atom, the energy along b less that along c is made of +0.002 from spin–orbit coupling in second variation and +0.047 from the dipolar fields between the atoms (without a sample's shape). Half the change in each element's spin–orbit energy is Lu −0.001, Cr +0.004, O +0.000. That splits what two elements cause together equally between them, and would add up to the first part if second order were exact.", "Orbital moments are means over a site's atoms, projected on orthogonalised (Löwdin) atomic orbitals, in second variation, and positive where parallel to the atom's spin.", "The dipolar part is summed over the spin density of the run without spin–orbit coupling. It leaves out each atom's field on itself, taking an atom to be all the points that lie nearest to it.", "In its projected form, r²SCAN sees the spin density only along the direction that is being tested, so a tilt of the spins away from that direction has no exchange field.", "The finest k-mesh has 576 points, with a smearing of 0.05 eV. The directions are compared by their free energies at that smearing. The PAW data and the cutoff, of 594 eV, are the defaults of the DFT code.", "The anisotropy is for 0 K, and includes the dipolar energy. We haven't tested the orbital moments against measurements. The anisotropy belongs to the distorted crystal, and can be quite different in space group R-3m, with which the relaxation began.", "The remaining notes are on the crystal's structure and ground state.", "The crystal's relaxation began in space group R-3m with 4 atoms in the primitive cell, and didn't keep that symmetry.", "The lowest calculated mixture of competing phases rests on the fitted energy of Cr, with which that metal's compounds are usually off by 0.1 eV for each of its atoms, and seldom by over 0.3. Alloys and other metal-rich compounds of Cr are left out in r²SCAN+U, and one of them might lower the mixture."]}, "run_times": {"this_property": ["r²SCAN single point (16 atoms, 72 k-points, spin-polarised): 19 s on 8 vCPUs (Intel Xeon).", "NumPy and SciPy, dipolar sum over the spin density: 5 s on 8 vCPUs (Intel Xeon).", "r²SCAN single point with force-theorem magnetic anisotropy, continued from the converged state (16 atoms, 72 k-points, 576-point k-mesh for the non-self-consistent bands, spin-polarised): 4.1 min on 8 vCPUs (Intel Xeon).", "Together these used 36 vCPU-minutes."]}}